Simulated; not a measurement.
{"formula": "Ca2Sn2Bi", "space_group": "P4/mbm", "property": "optical response and colour of a metal", "method": {"name": "r²SCAN+rVV10", "program": "dft", "known_error": "In our tests on 21 metals, its reflectance near 633 nm missed the measured one by 4 percentage points in the median, but by 19 to 28 in copper, TiN and AuAl₂, and in an earlier test by 38 in VN."}, "notes": ["The spectrum is that of independent particles, without local fields or spin–orbit coupling. The free electrons' damping isn't calculated, but taken as 0.1 eV. The transitions between bands are smeared by 0.1 eV, and their lifetimes, which would smooth peaks and dips, are left out.", "A reflectance is a flat surface's at normal incidence, and the colour is that of its mirror reflection in daylight. They and ε are means over polarisations. The film is free-standing and has that mean ε, and the sunlight is AM1.5G. The sphere is far smaller than the wavelength, and a value for a range is a mean over photon energy. The dip is the lowest clear local minimum from 390 to 750 nm, and its place is only rough.", "The lowest plasmon is taken as the first energy at which ε₁ rises through zero with an ε₂ under 2, or under 5 if that zero is sharp. The strongest peak of energy loss can lie far higher. Over 8 eV ε₁ often grazes zero, so the plasmon can be many eV wide, and another zero could have counted. Its energy hasn't been tested against measurement."], "values": {"unscreened_plasma_energy_of_free_electrons_eV": 3.66, "least_unscreened_plasma_energy_over_polarisations_eV": 3.43, "polarisation_of_plasmon_and_onset": "along c", "lowest_plasmon_eV": 12.99, "interband_onset_eV": null, "reflectance_percent": {"450 nm": 53, "550 nm": 58, "633 nm": 56, "650 nm": 56}, "permittivity_at_633_nm": {"ε1": -11, "ε2": 22}, "dip_in_reflectance": {"wavelength_nm": 420, "reflectance_percent": 50}, "interband_ε2": {"0.5 eV": 21, "0.75 eV": 19, "1 eV": 21, "1.25 eV": 32, "1.5 eV": 36, "2 eV": 20, "3 eV": 13, "5 eV": 5.7}, "plasmonic_quality_−ε1/ε2_at_633_nm": 0.48, "colour_CIELAB": {"L*": 80, "a*": -1, "b*": 5, "C*": 5}, "sunlight_absorbed_by_an_opaque_piece_percent": 43, "daylight_through_a_10_nm_film_percent": 26, "width_of_hyperbolic_range_eV": 0.0, "absorption_of_a_small_sphere_in_water_um2_per_um3": {"400 to 700 nm": 13, "700 to 1350 nm": 7.6}, "mean_interband_ε2_from_800_to_2500_nm": 26}, "structure": {"cell": {"a": 8.086, "c": 4.566}, "sites": [["Ca", "4g", 0.1749, 0.6749, 0], ["Sn", "4h", 0.376, 0.876, 0.5], ["Bi", "2b", 0, 0, 0.5]], "relaxed_in": "r²SCAN+rVV10", "starting_structure": "a calculated one from the Alexandria database"}, "ground_state": {"method": "r²SCAN+rVV10", "program": "dft", "energy_above_hull_meV_per_atom": 64, "magnetic_order": "none"}, "notes_on_the_results": {"notes": ["The free electrons' plasma energy is 3.66 eV (3.4 across c and 4.1 along c). The plasmon is given for light polarised along c, where the crystal conducts best. That polarisation's ε₁ first rises through zero at 1.40 eV, but with an ε₂ of 3.1 that is too damped to count as a plasmon. With such a loss a zero counts only if its width is under a fifth of its energy, and this one's width is 0.40 eV. The lowest zero that is sharp, or has little loss, is the plasmon at 12.99 eV.", "Up to 8 eV, the mean ε₂ of the transitions between bands has local peaks of 36 at 1.5 eV and 13 at 3.0 eV. For light polarised along c, the ε₂ of the transitions between bands is already over 1 at 0.3 eV, the lowest energy that is looked at, so no onset is given. A clear window, in which it stays under 1 just above the plasmon, is looked for only where the plasmon lies under 5 eV.", "At 633 nm, by axis, ε is −20 + 32i across c and 6.9 + 3.1i along c. Depending on the polarisation, it reflects 73% across c and 23% along c, a contrast of 50 points.", "Between 0.5 and 5 eV, a small sphere of it in water absorbs with its most prominent peak at 1.25 eV, where its cross-section for each volume is 13 μm² per μm³ and ε is −2.8 + 3.5i for the polarisation that absorbs most. By 5 eV that cross-section has risen further, to 97. The sphere's plasmon needs ε₁ near −3.5 and a small ε₂.", "From 1.63 eV to 5.39 eV, ε₁ is negative for one polarisation and positive for another, and that is the widest of several such stretches. But to count as hyperbolic it has to be larger in size than ε₂ in both, and no such range is 0.05 eV wide. Within that stretch it comes nearest at 2.40 eV, where ε is −13 + 15i across c and 5.5 + 5.1i along c."]}, "run_times": {"this_property": ["r²SCAN+rVV10 single point with independent-particle optics (10 atoms, 192 k-points, 96-point k-mesh for the optics, 165 bands, k·p interpolation between the k-points): 1.7 min on 4 vCPUs (AMD EPYC)."]}}